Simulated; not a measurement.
{"formula": "CaMnPdAs2", "space_group": "I-4m2", "property": "magnetic ground state among collinear orders", "method": {"name": "r²SCAN", "program": "dft", "known_error": "On metals of V to Ni other than oxides and halides in our tests, it told rightly whether a magnet has a net moment or is an antiferromagnet in 82 of 96, made strong magnets' net moments 14% too large on average, and gave moments to 13 of 22 that have no magnetic order. Its competing phases and elements may have used any of our builds. Put on one zero, their energies agreed within 0.13 meV per atom in nine of ten, but about one magnetic run in fifty ended in another state."}, "notes": ["The moments are spins alone, and a site's is that within a sphere whose radius is about 0.4 of its atom's shortest bond.", "Moments that are too large can reverse the polarisation's sign, as they do in iron.", "In our tests r²SCAN made most magnetic metals' net moments too large, a few by over half. A weak moment can be several times too large, and even a large one may not be real."], "caution": "Some of these results are doubtful; see the notes after them.", "values": {"magnetic_order": "ferromagnetic", "kind_of_order_is_decided_in_this_method": true, "net_moment_μB_per_formula_unit": 3.95, "magnetisation_T": 0.48, "site_moments_μB": {"Mn": 3.86, "Pd": 0.05, "As": -0.07}, "spin_polarisation_at_fermi_level_percent": -28, "list_of_orders": [{"order": "parallel spins", "energy_meV_per_magnetic_atom": 0}, {"order": "spins opposed in 1/4 of the Mn–Mn pairs at 4.14 Å and 1/4 at 6.34 Å", "energy_meV_per_magnetic_atom": 19.6}, {"order": "spins opposed in half of the Mn–Mn pairs at 4.14 Å and half at 6.34 Å", "energy_meV_per_magnetic_atom": 34}, {"order": "spins opposed in none of the Mn–Mn pairs at 4.14 Å and all at 6.34 Å", "energy_meV_per_magnetic_atom": 39}, {"order": "spins opposed in all of the Mn–Mn pairs at 4.14 Å and half at 6.34 Å", "energy_meV_per_magnetic_atom": 51}]}, "structure": {"cell": {"a": 4.137, "c": 11.257}, "sites": [["Ca", "2a", 0, 0, 0], ["Mn", "2c", 0, 0.5, 0.25], ["Pd", "2d", 0, 0.5, 0.75], ["As", "4e", 0, 0, 0.3815]], "relaxed_in": "r²SCAN", "starting_structure": "a calculated one from the Alexandria database"}, "ground_state": {"method": "r²SCAN", "program": "dft", "energy_above_hull_meV_per_atom": 88}, "notes_on_the_results": {"notes": ["By their coarse meshes of k-points, the list's energies can be several meV off.", "The polarisation is averaged over about 0.1 eV, and is negative since it favours the minority spin.", "This is the lowest state found from five collinear starts. The list's distances and energies, per Mn, are from rougher runs with fewer k-points, on the structure relaxed from parallel spins. With the two compared states relaxed and with the full k-points, the best other state of short period (spins opposed in half of the pairs at 4.14 Å and half at 6.34 Å) lies 22 meV per Mn higher. An order that turns over less often, as with two layers up and two down, or unevenly, as with one spin in four, lies closer to parallel spins, at +13.6 meV per Mn with the full k-points, but isn't counted as the best other state.", "The best other state, which lay at +34 meV per Mn in the rougher runs, has relaxed into a structure that differs from the ground state's by a strain of up to 3.1% and shifts of up to 0.07 Å. A start with parallel spins that is relaxed from there reaches no clearly lower form."]}}